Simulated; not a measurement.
{"material": "amorphous Al₈₃Hf₁₇ oxynitride with 43% N", "nominal_atomic_percent": {"Al": 36.02, "Hf": 7.38, "N": 24.34, "O": 32.27}, "how_its_cells_were_made": "The learned potential PET-MAD-S 1.6 cooled 6 melts of about 100 atoms (starting temperature 3500 to 4100 K) at 76 to 90 K/ps, with its pressure corrected to DFT's, to 45% of their starting temperature, and then to 300 K in a few ps. VASP, in r²SCAN+rVV10 without spin, then relaxed each glass's atoms and volume at 0 K. Springs kept the hot anions from pairing. So fast a quench leaves more disorder than a real glass has, and the composition may really crystallise or unmix.", "cell": "Number 4 of 6. One cell's values scatter about the glass's.", "atoms_in_the_cell": {"Al": 36, "Hf": 7, "N": 24, "O": 32}, "structure": {"method": "A learned potential's quench, last relaxed in r²SCAN+rVV10 by our DFT code.", "cubic_cell_side_angstrom": 10.447, "positions_angstrom": {"Al": [[4.92, 5.2, 5.74], [3.48, 0.57, 3.0], [1.57, 5.1, 5.77], [7.19, 3.53, 3.83], [8.51, 9.4, 2.0], [10.4, 4.18, 3.65], [1.7, 5.67, 1.66], [5.83, 4.13, 8.11], [2.16, 7.6, 6.22], [6.06, 9.74, 7.54], [9.93, 7.43, 4.42], [9.84, 6.43, 7.37], [5.21, 8.98, 2.76], [6.82, 6.51, 3.41], [2.23, 1.34, 0.42], [0.3, 3.68, 9.99], [7.72, 0.49, 3.91], [3.55, 7.59, 0.67], [6.74, 7.0, 7.34], [8.89, 2.34, 1.56], [0.32, 1.14, 2.93], [3.67, 4.3, 0.14], [5.1, 1.99, 5.35], [3.53, 6.47, 3.53], [1.83, 1.22, 8.25], [3.41, 3.37, 7.49], [9.41, 6.82, 1.6], [3.78, 3.34, 2.57], [6.48, 3.4, 0.61], [8.38, 4.08, 8.97], [2.1, 2.13, 5.06], [8.31, 9.02, 9.14], [9.75, 1.31, 9.24], [4.65, 9.31, 5.55], [1.38, 5.49, 8.7], [8.37, 5.43, 5.31]], "Hf": [[7.72, 1.42, 6.69], [6.37, 6.61, 0.12], [5.86, 10.38, 0.21], [0.09, 10.15, 6.11], [1.54, 8.94, 3.1], [0.59, 8.47, 9.19], [3.34, 9.41, 8.55]], "N": [[6.86, 1.95, 4.67], [3.76, 9.42, 3.92], [8.97, 0.7, 2.48], [3.71, 2.13, 4.0], [1.35, 10.01, 7.74], [5.36, 0.43, 6.32], [6.78, 4.71, 9.73], [10.03, 4.87, 8.66], [6.41, 5.06, 4.53], [7.59, 6.53, 1.72], [5.24, 9.37, 9.07], [1.81, 0.36, 2.02], [10.31, 5.87, 5.47], [0.91, 8.45, 5.08], [0.91, 0.84, 4.64], [0.99, 2.01, 9.62], [9.04, 2.78, 10.24], [4.85, 3.48, 6.43], [2.45, 8.43, 10.0], [3.13, 6.11, 5.3], [9.93, 8.31, 2.68], [2.47, 7.31, 2.21], [1.23, 7.01, 7.73], [1.8, 4.88, 10.43]], "O": [[0.07, 5.52, 2.4], [7.57, 10.38, 8.13], [7.63, 9.35, 0.43], [8.83, 3.97, 4.37], [1.31, 3.69, 4.72], [9.61, 1.41, 7.43], [5.48, 5.79, 7.35], [8.59, 10.44, 5.39], [4.32, 6.07, 0.13], [2.96, 4.9, 2.74], [6.95, 9.5, 3.1], [5.19, 7.22, 3.42], [9.73, 10.06, 9.7], [4.8, 0.25, 1.89], [3.0, 2.74, 1.11], [5.14, 8.3, 1.09], [7.4, 3.21, 7.66], [8.2, 7.01, 4.44], [7.5, 3.28, 2.09], [9.37, 8.24, 7.79], [3.21, 0.82, 9.42], [6.34, 1.79, 10.4], [7.2, 7.55, 8.98], [8.11, 5.95, 6.97], [6.14, 8.36, 6.39], [10.44, 2.85, 2.42], [9.99, 7.32, 0.03], [4.24, 3.68, 9.01], [5.04, 3.95, 1.46], [3.52, 8.59, 6.68], [2.11, 4.51, 7.39], [2.49, 2.02, 6.82]]}}, "density": {"method": "The volume that VASP's r²SCAN+rVV10 gave after the learned potential's quench.", "known_error": "It was 4% from the measured density (root mean square) in 45 oxide glasses and dense films.", "g_per_cm3": 4.47}, "thermal_conductivity": {"method": "Calculated by the harmonic theory of Allen and Feldman, in r²SCAN+rVV10 without spin, by our plane-wave PAW DFT code. That relaxed the cell's atoms again at its volume, to 0.003 eV/Å, and found its force constants by perturbation theory, at 500 eV and Γ. They were interpolated to 4×4×4 wavevectors, with the long-ranged forces of the Born charges. A mode's diffusivity sums its couplings to the others by the heat flux, and we gave that sum's delta function a Gaussian's standard deviation of 1.5 meV, which is four spacings of the lower half of the modes. The modes have Bose–Einstein statistics, and the structure is frozen at every temperature. Anharmonicity, the long free paths of sound waves, any electrons' heat and a film's interfaces are left out.", "known_error": "It usually reads low, and it failed its check on films. For about 55 bulk oxide glasses at room temperature, it gave a median 0.8 of the measured value, and 0.65 to 1.1 for eight in ten. About a quarter of those were measured as diffusivities, which we multiplied by our own heat capacities. For 19 oxide and nitride films the median was 0.8 too, but that range was 0.5 to 1.6, and it predicted the changes between one laboratory's films no better than assuming none. In–Zn and In–Ga–Zn oxides read 0.45 to 0.75, and no oxide of Hf or Zr could be checked. Other temperatures are nearly unchecked, and the cold values can be much lower still, as Si₃N₄'s was at 100 K.", "at_300_k_w_per_m_k": 1.12, "along_x_y_and_z_at_300_k_w_per_m_k": [1.21, 1.06, 1.1], "by_temperature_w_per_m_k": {"100 K": 0.399, "150 K": 0.654, "200 K": 0.856, "250 K": 1.01, "300 K": 1.12, "400 K": 1.27, "500 K": 1.35, "600 K": 1.41}}, "dielectric_response": {"method": "Perturbation theory in r²SCAN+rVV10 by our DFT code, on a shifted 2×2×2 mesh, with the ions' part from the harmonic modes at Γ. One soft mode can dominate that part in a cell.", "known_error": "These weren't themselves checked against measurements. In 356 oxide cells both constants were a median 2% above those of a method in VASP, whose static constant erred by about 25% against measured oxides. That one was 1.6 to 1.8 times too high for five of nine films with much La or Zr, and only 0.4 to 0.6 of the four highest measured constants, those of Nb₂O₅, SrTa₂O₆, LaLuO₃ and a bismuth borate.", "electronic_dielectric_constant": 3.84, "static_dielectric_constant": 10.9, "mean_born_charges_e": {"Al": 2.73, "Hf": 4.35, "N": -2.51, "O": -2.14}}, "run_times": ["r²SCAN+rVV10 relaxation, perturbation theory with a field and Allen–Feldman sums in our DFT code (99 atoms): 423 s on 16 vCPUs (AMD EPYC)."]}